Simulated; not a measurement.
{"formula": "Ca2Ni21B6", "space_group": "Fm-3m", "property": "magnetic ground state among collinear orders", "method": {"name": "r²SCAN", "program": "dft", "known_error": "On metals of V to Ni other than oxides and halides in our tests, it told rightly whether a magnet has a net moment or is an antiferromagnet in 82 of 96, made strong magnets' net moments 14% too large on average, and gave moments to 13 of 22 that have no magnetic order. Its competing phases and elements may have used any of our builds. Put on one zero, their energies agreed within 0.13 meV per atom in nine of ten, but about one magnetic run in fifty ended in another state."}, "notes": ["The moments are spins alone, and a site's is that within a sphere whose radius is about 0.4 of its atom's shortest bond.", "A label such as Ni1 counts that element's sites, in the structure's order.", "Plain r²SCAN's moments in the antiferromagnetic metals that we tested were about right where the measured ones are large, but 1 to 2 μB too high where those are about 2 μB or less. Plain r²SCAN also gives moments, small or large, to many metals that have no magnetic order."], "caution": "Some of these results are doubtful; see the notes after them.", "structure": {"cell": {"a": 10.561}, "sites": [["Ca", "8c", 0.25, 0.25, 0.25], ["Ni", "4a", 0, 0, 0], ["Ni", "32f", 0.3877, 0.3877, 0.3877], ["Ni", "48h", 0, 0.1676, 0.1676], ["B", "24e", 0.2722, 0, 0]], "relaxed_in": "r²SCAN", "starting_structure": "a calculated one from the Materials Project"}, "values": {"magnetic_order": "antiferromagnetic", "kind_of_order_is_decided_in_this_method": false, "net_moment_μB_per_formula_unit": 0.0, "site_moments_μB": {"Ni1": [0.59, -0.59], "Ni3": [0.3, -0.3, 0.2, -0.2, 0.02, -0.02]}, "list_of_orders": [{"order": "parallel spins", "energy_meV_per_magnetic_atom": 0}, {"order": "the ground state's order (spins opposed in 1/7 of the Ni3–Ni3 pairs at 5.56 Å and none at 6.10 Å)", "energy_meV_per_magnetic_atom": 0.1}, {"order": "spins opposed in all of the Ni3–Ni3 pairs at 6.10 Å (0.3 to 0.6 μB on only 54% of the Ni)", "energy_meV_per_magnetic_atom": 1.1}, {"order": "spins opposed in half of the Ni3–Ni3 pairs at 5.56 Å (0.3 μB on only 38% of the Ni)", "energy_meV_per_magnetic_atom": 4.7}]}, "ground_state": {"method": "r²SCAN", "program": "dft", "energy_above_hull_meV_per_atom": 40}, "notes_on_the_results": {"notes": ["By their coarse meshes of k-points, the list's energies can be several meV off.", "The magnetic order is undecided, since the lowest states are too close to rank with confidence. One of them has a net moment of 2.5 μB per formula unit, and the values are for another. Spins are parallel out to 7.02 Å, and opposed in 1/3 of the Ni1–Ni1 pairs at 7.47 Å and in none of the Ni3–Ni3 pairs at 7.47 Å. That leaves out the Ni atoms with smaller moments. DFT often gives a metal weak moments that the real one lacks, so this one's may not be real.", "This is the lowest state found from five collinear starts. The list's distances and energies, per magnetic atom, are from rougher runs with fewer k-points, on the structure relaxed from parallel spins. With the two compared states relaxed and with the full k-points, this state lies 0.9 meV per magnetic atom below parallel spins. The list leaves out the state without moments, which lies at +7.8. The atoms that count as magnetic here are 24% of the Ni.", "In its magnetic order, a distortion shifts atoms by up to 0.02 Å, which is averaged out in the structure that is given."]}}